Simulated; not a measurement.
{"formula": "BaCa2", "space_group": "Fd-3m", "property": "plasma frequency and Fermi velocity", "method": {"name": "r²SCAN", "program": "The DFT code and BoltzTraP2 26.3.1", "known_error": "In our tests on 28 metals, its plasma frequencies missed the measured ones by 13% in the median and were mostly too high, most of all in the magnets Fe and FeSn, at 1.7 and 2.6 times the measured."}, "notes": ["BoltzTraP2 interpolated the bands from 585 irreducible k-points. The sums over the Fermi surface are at 300 K, without spin–orbit coupling, averaged over magnetic domains. The plasma frequency is Drude's, unscreened. All electrons are taken to have one mean free path λ, which isn't calculated. Correlations that make electrons heavier are left out.", "These are the figures of the magnetic order that is given, and can change much with that order."], "caution": "The crystal's structure or ground state is in some doubt; see the notes after the results.", "values": {"plasma_frequency_eV": 1.25, "rms_fermi_velocity_1e5_m_per_s": 1.76, "resistivity_times_mean_free_path_1e-16_ohm_m2": 60.8}, "structure": {"origin_choice": 2, "cell": {"a": 10.858}, "sites": [["Ba", "8a", 0.125, 0.125, 0.125], ["Ca", "16d", 0.5, 0.5, 0.5]], "relaxed_in": "r²SCAN", "starting_structure": "a calculated one from the Alexandria database"}, "ground_state": {"method": "r²SCAN", "program": "dft", "energy_above_hull_meV_per_atom": 15, "magnetic_order": "antiferromagnetic"}, "notes_on_the_results": {"notes": ["On their own k-mesh, these sums have 1.02 states per eV and atom at the Fermi level.", "The remaining notes are on the crystal's structure and ground state.", "The crystal lies 15 meV per atom above another structure of this formula, one built by analogy with a form of BaMg₂, in space group P6_3/mmc.", "Only some starts reach its moments, and DFT often gives such a metal moments that the real one lacks, so this one's may not be real.", "In its magnetic order, a distortion strains the crystal by up to 0.8% and shifts atoms by up to 0.02 Å, which is averaged out in the structure that is given."]}, "run_times": {"this_property": ["r²SCAN single point with band energies, 9 runs (12 atoms, 216 k-points, spin-polarised): from 60 s (bands at 20 k-points) to 3.0 min (bands at 585 k-points) on 16 vCPUs, summing to 18 min.", "BoltzTraP2, band interpolation and Boltzmann transport, 5 runs (12 atoms, 22 bands): from 2 s (20 irreducible k-points) to 10 s (585 irreducible k-points) on 4 vCPUs (AMD EPYC), summing to 22 s.", "Together these used 4.9 vCPU-hours."]}}